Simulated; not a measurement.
{"material": "Fd-3m NdPt₂(110) on P-62m TaN(10-11)", "family": "joints between two conductors", "design": {"substrate": "TaN", "film": "NdPt2", "fit": 1}, "method": "One abrupt interface between two stoichiometric slabs in vacuum, at 0 K, with the film strained to the substrate. Indices are on the axes of each space group's standard setting. Each crystal was relaxed beforehand in r²SCAN+rVV10 in VASP. The learned potential PET-MAD ranked its faces and endings, and with D3 chose the arrangement, and but for magnetic metals and some other magnets set the film's thinning and inner displacements and each slab's far face, which DFT holds as they are. r²SCAN+rVV10 in our DFT code (PAW, 480 eV, dipole correction) relaxed up to 6 Å on each side of the interface, and the same atoms of each slab alone, for up to three pairs of endings. The values are those of the pair with the highest work of separation less the cost of its two cuts, which is the potential's less what the bare slabs gain in DFT.", "check_against_measurements": {"summary": "The works were compared with published values for 30 pairs. The 6 pairs of solid elements, whose values rest on estimated surface energies, were 0.27 J/m² off (root mean square), but the 24 of a metal on a carbide, nitride or boride, mostly measured as liquid drops and then raised by 28% (the median by which the solid metals' calculated surface energies exceed their liquids' measured surface tensions), were 1.3 J/m² too high on average, and their differences hardly beat predicting none (1.15 against 1.26 J/m²). The work functions of 41 faces, nearly all of elements, were 0.31 eV off, and 0.11 eV too low on average. Works between other compounds, and the distance, are unchecked. About a fifth of the library was added after this comparison: most of its magnets, ordered alloys and semimetals, every crystal of over 24 atoms, and those with Pr, Nd or a noble gas.", "properties": {"work of separation": {"bar": "missed, with an error in a change of 1.18 J/m², against a bar of 0.45 and 1.44 for predicting no change", "least_change_taken_as_resolved": "1.45 J/m²"}, "contact potential": {"bar": "missed, with an error in a change of 0.41 eV, against a bar of 0.30 and 0.82 for predicting no change", "least_change_taken_as_resolved": "0.45 eV"}}}, "warnings": ["The 4f electrons of Nd are held in the core, as for a trivalent atom, by pslibrary's PAW files with an added f projector that was set by agreement with VASP.", "Nothing tests how far the two crystals would react in time, or whether this interface could be grown. Other faces, endings or oxygen contents can give very different values."], "caution": "Some of these results are doubtful; see the notes after them.", "substrate": {"formula": "TaN", "space_group": "P-62m", "lattice_lengths_A": [5.193, 5.193, 2.905], "face": "(10-11)", "cells_in_the_ending": 1, "outer_planes_before_relaxing": "N, Ta at 0.6 Å, TaN at 1.0 Å, Ta at 1.4 Å", "on_the_relaxed_bare_face": "each element's outermost atom lies at a depth of 0.0 Å for N and 0.6 Å for Ta", "bare_work_function_eV": 4.09}, "film": {"formula": "NdPt2", "space_group": "Fd-3m", "lattice_lengths_A": [7.74, 7.74, 7.74], "face": "(110)", "cells_in_the_ending": 1, "outer_planes_before_relaxing": "Pt, Nd₂Pt₂ at 1.4 Å, Pt₂ at 2.7 Å (the cut goes through a plane of Pt₂, and leaves it partly filled, with Pt)", "on_the_relaxed_bare_face": "each element's outermost atom lies at a depth of 0.0 Å for Nd and 0.1 Å for Pt", "note": "The lattice lengths are the unstrained crystal's, and the bare levels the strained film's.", "bare_work_function_eV": 2.95}, "fit": "2 cells of NdPt₂(110) on 3 of TaN(10-11), with [1-12] along [1-10-1], in 83.4 Å² and 150 atoms; the film is strained by +0.6% and −2.2% in the plane and +0.8% along its normal", "values": {"work_of_separation_J_per_m2": 3.05, "shortest_distance_across_A": 2.42, "contact_potential_eV": -1.14}, "standard_errors": {"work_of_separation_J_per_m2": 0.07, "contact_potential_eV": 0.25, "shortest_distance_across_A": 0.11}, "definitions": {"work_of_separation_J_per_m2": "The energy to part the interface into two relaxed slabs, with the film still strained.", "shortest_distance_across_A": "The shortest distance between an atom of the substrate and one of the film.", "contact_potential_eV": "The film's work function less the substrate's, on the bare faces that join.", "standard_errors": "Rough allowances for tied endings, a field in a slab, charge in r²SCAN's bands or a semimetal's gap on the k-mesh. They aren't statistical, and leave out the method's own error."}, "search": ["the learned potential PET-MAD, with D3's dispersion, relaxed 32 placings of 3 pairs of endings, and has a work of separation of 2.90 J/m² for this one", "TaN ends, before relaxing and in one cell of its face, in N, Ta at 0.6 Å, TaN at 1.0 Å, Ta at 1.4 Å", "NdPt₂ ends, before relaxing and in one cell of its face, in Pt, Nd₂Pt₂ at 1.4 Å, Pt₂ at 2.7 Å (the cut goes through a plane of Pt₂, and leaves it partly filled, with Pt)", "the potential has no spin, and was given La in place of Nd"], "other_endings": ["in the same DFT with NdPt₂ ending in Pt₂, Nd₂Pt₂ at 1.4 Å, Pt₂ at 2.7 Å, which ranks 0.15 J/m² behind: contact potential −0.64 eV and work of separation 2.90 J/m², with a bare work function of 3.45 eV for NdPt₂ and Pt–N nearest across (its joined cell's furthest atom, of Nd, moved 1.34 Å; less sure, for a rearranged joined cell and a rearranged bare slab)", "in the same DFT with NdPt₂ ending in Nd₂Pt₂, Pt₂ at 1.4 Å, Nd₂Pt₂ at 2.7 Å, which ranks 0.55 J/m² behind: contact potential −1.09 eV and work of separation 2.55 J/m², with a bare work function of 3.00 eV for NdPt₂ and Nd–N nearest across (its joined cell's furthest atom, of Nd, moved 3.37 Å; less sure, for a rearranged joined cell and a rearranged bare slab)", "another pair of endings ties with the first, in this ranking or in the potential's alone, so its values could have come first"], "bonding": "shortest distance across 2.42 Å (Nd–N, the film's atom first); contacts within 1.17 times their covalent radii and 0.7 Å of both atoms' shortest: Nd–N 8.4 per nm² at 2.42–2.73 Å, Pt–Ta 15.6 per nm² at 2.55–3.31 Å, Nd–Ta 3.6 per nm² at 3.17–3.25 Å", "structure": {"cell_A": [[7.789, 5.354, 0.0], [-7.789, 5.354, 0.0], [0.0, 0.0, 40.32]], "symbols": "N Ta Ta N Ta N N Ta Ta N Ta N N Ta Ta N Ta N N Ta Ta N Ta N N Ta Ta N Ta N N Ta Ta N Ta N N Ta Ta N Ta N N Ta Ta N Ta N N Ta Ta N Ta N N Ta Ta N Ta N N Ta Ta N Ta N N Ta Ta N Ta N N Ta Ta N Ta N N Ta Ta N Ta N N Ta Ta N Ta N Pt Nd Nd Pt Pt Pt Pt Nd Nd Pt Pt Pt Pt Nd Nd Pt Pt Pt Pt Nd Nd Pt Pt Pt Pt Nd Nd Pt Pt Pt Pt Nd Nd Pt Pt Pt Pt Nd Nd Pt Pt Pt Pt Nd Nd Pt Pt Pt Pt Nd Nd Pt Pt Pt Pt Nd Nd Pt Pt Pt", "substrate_atoms": 90, "positions_from_the_learned_potential_A": [[-4.22, 4.71, 7.06], [2.64, 8.43, 7.66], [-0.0, 6.19, 7.94], [-2.0, 6.37, 7.84], [0.02, 9.72, 8.31], [0.99, 7.75, 8.86], [-4.18, 3.25, 9.43], [2.59, 6.77, 9.96], [-5.2, 4.75, 10.35], [0.56, 10.08, 10.36], [0.0, 8.03, 10.76], [1.01, 6.21, 11.32], [-1.58, 7.04, 11.85], [-0.0, 10.55, 12.4], [2.6, 8.51, 12.81], [0.56, 8.51, 12.81], [-0.0, 6.46, 13.22], [-4.18, 4.63, 13.76], [-1.59, 5.47, 14.3], [0.0, 8.97, 14.85], [2.59, 6.93, 15.28], [0.57, 6.93, 15.27], [-5.19, 4.89, 15.67], [-4.2, 3.07, 16.23], [1.01, 9.22, 16.73], [-0.03, 7.35, 17.31], [-2.65, 5.41, 17.71], [-4.66, 5.35, 17.74], [2.58, 8.59, 18.13], [-1.68, 6.92, 18.65], [6.16, 4.71, 7.06], [-2.56, 8.43, 7.66], [-5.2, 6.19, 7.94], [0.6, 1.02, 7.84], [2.62, 4.36, 8.31], [-4.2, 7.75, 8.86], [-1.59, 8.6, 9.43], [-2.6, 6.77, 9.96], [5.18, 4.75, 10.35], [3.16, 4.73, 10.36], [2.6, 2.68, 10.76], [-4.18, 6.21, 11.32], [1.01, 1.68, 11.85], [2.6, 5.2, 12.4], [-2.6, 8.51, 12.81], [3.15, 3.15, 12.81], [-5.2, 6.46, 13.22], [6.2, 4.63, 13.75], [-6.78, 5.46, 14.3], [2.58, 3.64, 14.85], [-2.6, 6.95, 15.25], [-4.63, 6.94, 15.24], [5.19, 4.89, 15.65], [-1.57, 8.42, 16.18], [3.57, 3.92, 16.73], [2.56, 2.02, 17.25], [-0.04, 10.67, 17.72], [5.75, 5.35, 17.72], [-2.63, 8.64, 18.04], [0.92, 1.5, 18.48], [0.97, 4.71, 7.06], [0.04, 3.07, 7.66], [5.19, 6.19, 7.94], [3.2, 6.37, 7.84], [-2.57, 4.36, 8.31], [-1.61, 2.4, 8.86], [1.01, 3.25, 9.43], [-0.0, 1.42, 9.96], [-0.01, 4.75, 10.35], [-2.04, 4.73, 10.36], [-2.59, 2.68, 10.76], [6.21, 6.21, 11.32], [3.61, 7.04, 11.85], [-2.6, 5.2, 12.4], [0.0, 3.15, 12.81], [-2.04, 3.15, 12.81], [5.19, 6.46, 13.21], [1.01, 4.63, 13.76], [3.6, 5.47, 14.31], [-2.61, 3.64, 14.85], [-0.01, 1.58, 15.23], [-2.03, 1.59, 15.23], [-0.01, 4.89, 15.68], [0.98, 3.06, 16.2], [-1.62, 3.92, 16.7], [-2.62, 2.01, 17.25], [2.56, 5.36, 17.83], [0.54, 5.32, 17.78], [-0.09, 3.2, 18.05], [3.6, 6.88, 18.54], [-3.07, 4.55, 33.26], [-0.17, 9.9, 32.72], [-2.66, 1.87, 32.39], [-5.45, 5.9, 31.93], [2.33, 8.54, 31.93], [0.1, 1.86, 31.18], [-3.49, 4.53, 30.65], [-4.42, 7.21, 29.32], [-6.56, 4.53, 29.44], [-1.52, 8.54, 29.41], [6.28, 5.87, 29.42], [-3.41, 4.54, 27.93], [0.45, 1.86, 28.03], [-0.52, 9.88, 26.59], [-2.5, 1.86, 26.59], [-5.41, 5.87, 26.59], [2.4, 8.54, 26.59], [0.41, 1.81, 25.26], [-3.53, 4.61, 25.11], [-4.47, 7.16, 23.81], [1.2, 9.87, 23.45], [-1.51, 8.57, 23.99], [6.19, 5.89, 23.86], [-3.33, 4.73, 22.28], [0.44, 1.71, 22.55], [-2.08, 7.8, 21.18], [5.45, 6.24, 20.31], [0.32, 9.02, 19.76], [2.69, 8.47, 20.95], [-2.68, 3.82, 19.75], [4.72, 4.55, 33.26], [-0.17, 4.54, 32.72], [-2.66, 7.23, 32.39], [2.34, 5.9, 31.93], [2.33, 3.19, 31.93], [0.1, 7.22, 31.18], [4.29, 4.53, 30.65], [3.37, 7.21, 29.32], [1.23, 4.53, 29.44], [-1.52, 3.19, 29.41], [-1.51, 5.87, 29.42], [4.37, 4.54, 27.93], [0.45, 7.21, 28.03], [-0.52, 4.53, 26.59], [-2.5, 7.21, 26.59], [2.38, 5.87, 26.59], [2.4, 3.19, 26.59], [0.5, 7.19, 25.2], [4.27, 4.54, 25.22], [3.53, 7.29, 23.65], [1.21, 4.51, 23.54], [-1.52, 3.22, 23.9], [-1.45, 5.9, 23.78], [4.25, 4.41, 22.51], [0.57, 7.34, 22.41], [-0.3, 5.54, 20.23], [-5.39, 5.99, 20.24], [2.45, 5.8, 21.13], [0.92, 3.22, 20.55], [3.43, 3.65, 19.88]], "relaxed_positions_A": [[-4.22, 4.71, 7.06], [2.64, 8.43, 7.66], [-0.0, 6.19, 7.94], [-2.0, 6.37, 7.84], [0.02, 9.72, 8.31], [0.99, 7.75, 8.86], [-4.18, 3.25, 9.43], [2.59, 6.77, 9.96], [-5.2, 4.75, 10.35], [0.56, 10.08, 10.36], [0.0, 8.03, 10.76], [1.01, 6.21, 11.32], [-1.58, 7.04, 11.85], [0.0, 10.55, 12.4], [2.6, 8.51, 12.81], [0.56, 8.51, 12.81], [-0.0, 6.46, 13.22], [-4.18, 4.63, 13.76], [-1.58, 5.45, 14.29], [0.01, 8.97, 14.85], [2.59, 6.94, 15.26], [0.56, 6.92, 15.25], [-5.2, 4.88, 15.68], [-4.18, 3.07, 16.22], [1.03, 9.21, 16.71], [-0.01, 7.35, 17.3], [-2.64, 5.39, 17.69], [-4.66, 5.35, 17.71], [2.61, 8.58, 18.15], [-1.65, 6.91, 18.57], [6.16, 4.71, 7.06], [-2.56, 8.43, 7.66], [-5.2, 6.19, 7.94], [0.6, 1.02, 7.84], [2.62, 4.36, 8.31], [-4.2, 7.75, 8.86], [-1.59, 8.6, 9.43], [-2.6, 6.77, 9.96], [5.18, 4.75, 10.35], [3.16, 4.73, 10.36], [2.6, 2.68, 10.76], [-4.18, 6.21, 11.32], [1.01, 1.68, 11.85], [2.6, 5.2, 12.4], [-2.6, 8.51, 12.81], [3.15, 3.15, 12.81], [-5.2, 6.46, 13.22], [6.21, 4.63, 13.76], [-6.77, 5.45, 14.29], [2.59, 3.63, 14.86], [-2.6, 6.95, 15.24], [-4.64, 6.94, 15.24], [5.2, 4.89, 15.65], [-1.55, 8.42, 16.18], [3.6, 3.92, 16.72], [2.58, 2.03, 17.27], [-0.01, 10.69, 17.68], [5.76, 5.35, 17.68], [-2.58, 8.66, 18.05], [0.96, 1.5, 18.46], [0.97, 4.71, 7.06], [0.04, 3.07, 7.66], [5.19, 6.19, 7.94], [3.2, 6.37, 7.84], [-2.57, 4.36, 8.31], [-1.61, 2.4, 8.86], [1.01, 3.25, 9.43], [-0.0, 1.42, 9.96], [-0.01, 4.75, 10.35], [-2.04, 4.73, 10.36], [-2.59, 2.68, 10.76], [6.21, 6.21, 11.32], [3.61, 7.04, 11.85], [-2.6, 5.2, 12.4], [0.0, 3.15, 12.81], [-2.04, 3.15, 12.81], [5.19, 6.46, 13.21], [1.02, 4.63, 13.76], [3.61, 5.46, 14.3], [-2.61, 3.63, 14.85], [0.0, 1.59, 15.23], [-2.04, 1.58, 15.22], [-0.0, 4.88, 15.68], [1.01, 3.07, 16.2], [-1.61, 3.91, 16.69], [-2.6, 2.01, 17.27], [2.59, 5.36, 17.78], [0.54, 5.34, 17.72], [-0.09, 3.19, 18.08], [3.65, 6.86, 18.54], [-3.06, 4.58, 33.08], [-0.17, 9.93, 32.54], [-2.66, 1.91, 32.21], [-5.45, 5.93, 31.75], [2.34, 8.58, 31.75], [0.11, 1.9, 31.0], [-3.49, 4.57, 30.47], [-4.42, 7.25, 29.14], [-6.55, 4.57, 29.26], [-1.51, 8.58, 29.24], [6.29, 5.91, 29.24], [-3.41, 4.57, 27.75], [0.46, 1.89, 27.85], [-0.51, 9.92, 26.41], [-2.49, 1.89, 26.41], [-5.4, 5.9, 26.41], [2.4, 8.58, 26.41], [0.4, 1.86, 25.12], [-3.5, 4.64, 24.99], [-4.52, 7.2, 23.72], [1.25, 9.88, 23.41], [-1.5, 8.59, 23.85], [6.19, 5.91, 23.78], [-3.36, 4.77, 22.23], [0.41, 1.71, 22.46], [-2.16, 7.69, 21.12], [5.52, 6.17, 20.27], [0.26, 8.97, 19.7], [2.66, 8.54, 20.94], [-2.68, 3.86, 19.76], [4.73, 4.58, 33.08], [-0.17, 4.58, 32.54], [-2.66, 7.26, 32.21], [2.34, 5.93, 31.75], [2.34, 3.22, 31.75], [0.11, 7.25, 31.0], [4.3, 4.57, 30.47], [3.37, 7.25, 29.14], [1.24, 4.57, 29.26], [-1.51, 3.23, 29.24], [-1.5, 5.91, 29.24], [4.38, 4.57, 27.75], [0.46, 7.25, 27.85], [-0.51, 4.57, 26.41], [-2.49, 7.24, 26.41], [2.39, 5.9, 26.41], [2.4, 3.22, 26.41], [0.48, 7.23, 25.1], [4.28, 4.55, 25.08], [3.5, 7.28, 23.56], [1.21, 4.54, 23.39], [-1.53, 3.23, 23.76], [-1.45, 5.92, 23.7], [4.24, 4.41, 22.42], [0.55, 7.36, 22.33], [-0.26, 5.59, 20.15], [-5.42, 5.98, 20.21], [2.5, 5.87, 21.05], [0.96, 3.25, 20.54], [3.43, 3.66, 19.84]], "largest_force_eV_per_A": 0.013}, "notes_on_the_results": {"warnings": ["The joined cell has rearranged, moving an atom of Pt in NdPt₂ by 3.3 Å, and another search could end elsewhere.", "The crystals have begun to react or mix, and the values include that. These atoms have lost at least half of their shortest bonds to their own crystal, and are bonded to the other: 1 Pt of NdPt₂ (from Pt to Ta).", "Alone, the slab of NdPt₂ has rearranged, moving an atom of Nd by 2.7 Å. Its bare levels are that slab's, and the work is measured against it."]}, "run_times": ["structure search with the learned potential PET-MAD and D3 (150 atoms): 440 s on 16 vCPUs (AMD EPYC).", "r²SCAN+rVV10 relaxation of a slab in our DFT code, 7 runs (60 to 150 atoms): 96 to 991 s each on 16 vCPUs (Intel Xeon).", "r²SCAN+rVV10 single point of a slab in our DFT code, 7 runs (60 to 150 atoms): 109 to 845 s each on 16 vCPUs (Intel Xeon)."]}